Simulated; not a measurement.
{"formula": "RbPdRu2O8", "space_group": "C2/m", "property": "band gap", "method": {"name": "HSE06, without phonons or spin–orbit coupling", "program": "dft", "known_error": "In our one test on a magnet of a 4d or 5d metal HSE06's gap was about 2 eV wider than the measured one, and in 44 magnetic insulators of 3d metals it missed by 0.7 eV on average."}, "notes": ["Whether the gap is direct is judged in the zone of the magnetic cell, which is twice as large as the crystal's primitive cell and folds its bands.", "An atomic sphere holds only a third to three quarters of a 4d or 5d ion's spin.", "The remaining notes are on the crystal's structure and ground state.", "r²SCAN can choose the wrong magnetic order, or give one to a crystal that really has none."], "caution": "Some of these results are doubtful; see the notes after them.", "values": {"band_gap_eV": 1.14, "gap_type": "indirect", "least_direct_gap_eV": 1.19, "sizes_of_the_largest_moments_within_atomic_spheres_μB": {"Ru": 0.67, "Pd": 0.52, "O": 0.23}}, "structure": {"cell": {"a": 8.166, "b": 5.922, "c": 8.052, "beta": 101.93}, "sites": [["Rb", "2a", 0, 0, 0], ["Pd", "2c", 0, 0, 0.5], ["Ru", "4i", 0.407, 0, 0.7093], ["O", "4i", 0.2481, 0, 0.5183], ["O", "4i", 0.3209, 0, 0.8876], ["O", "8j", 0.0222, 0.2527, 0.693]], "relaxed_in": "r²SCAN", "starting_structure": "a calculated one from the Alexandria database"}, "ground_state": {"method": "r²SCAN", "program": "dft", "energy_above_hull_meV_per_atom": 88, "band_gap_eV": 0.11, "magnetic_order": "antiferromagnetic"}, "notes_on_the_results": {"notes": ["HSE06 can hold up moments and open a false gap in a compound of a 4d or 5d metal that is really a metal, as many ruthenates and molybdates are.", "The remaining notes are on the crystal's structure and ground state.", "The ground state leaves out spin–orbit coupling, which is strong on Ru, and can change or remove the moments, and with them the order and any gap."]}, "run_times": {"this_property": ["HSE06 single point with band energies, 2 runs (24 atoms, 30 k-points, spin-polarised): 68 s (bands at 9 k-points) and 1.9 min (bands at 14 k-points) on 16 vCPUs (Intel Xeon)."]}}